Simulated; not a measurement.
{"formula": "Zr6CrSn2", "space_group": "P-62m", "property": "magnetic ground state among collinear orders", "method": {"name": "r²SCAN", "program": "dft", "known_error": "On metals of V to Ni other than oxides and halides in our tests, it told rightly whether a magnet has a net moment or is an antiferromagnet in 82 of 96, made strong magnets' net moments 14% too large on average, and gave moments to 13 of 22 that have no magnetic order. Its competing phases and elements may have used any of our builds. Put on one zero, their energies agreed within 0.13 meV per atom in nine of ten, but about one magnetic run in fifty ended in another state."}, "notes": ["The moments are spins alone, and a site's is that within a sphere whose radius is about 0.4 of its atom's shortest bond.", "A label such as Zr1 counts that element's sites, in the structure's order.", "The values with spin–orbit coupling rest on a further run, with no atom moved and the spins started along c. All the others leave it out.", "r²SCAN puts the magnetic metals Cr, Fe and Co too low in energy beside many of their compounds, so one that has been made can seem unstable, most of all where that element is among its competing phases.", "Plain r²SCAN's moments in the antiferromagnetic metals that we tested were about right where the measured ones are large, but 1 to 2 μB too high where those are about 2 μB or less. Plain r²SCAN also gives moments, small or large, to many metals that have no magnetic order."], "caution": "Some of these results are doubtful; see the notes after them.", "structure": {"cell": {"a": 7.927, "c": 3.669}, "sites": [["Zr", "3f", 0.3932, 0, 0], ["Zr", "3g", 0.7493, 0, 0.5], ["Cr", "1a", 0, 0, 0], ["Sn", "2d", "1/3", "2/3", 0.5]], "relaxed_in": "r²SCAN", "starting_structure": "a calculated one from the Alexandria database"}, "values": {"magnetic_order": "antiferromagnetic", "kind_of_order_is_decided_in_this_method": true, "net_moment_μB_per_formula_unit": 0.0, "site_moments_μB": {"Zr1": [0.41, -0.41, 0.3, -0.3], "Cr": [2.74, -2.74]}, "with_spin_orbit": {"sizes_of_spin_moments_μB": {"Zr": {"from": 0.0, "to": 0.41}, "Cr": 2.74}}, "without_it_on_the_same_k_points": {"sizes_of_spin_moments_μB": {"Zr": {"from": 0.0, "to": 0.41}, "Cr": 2.74}}, "list_of_orders": [{"order": "the ground state's order (spins opposed in all of the Cr–Cr pairs at 3.76 Å and 2/3 at 7.82 Å)", "energy_meV_per_magnetic_atom": -20}, {"order": "parallel spins", "energy_meV_per_magnetic_atom": 0}, {"order": "spins opposed in none of the Cr–Cr pairs at 3.76 Å and 2/3 at 7.82 Å", "energy_meV_per_magnetic_atom": 6.2}, {"order": "spins opposed in all of the Cr–Cr pairs at 3.76 Å and none at 7.82 Å", "energy_meV_per_magnetic_atom": 18.3}]}, "ground_state": {"method": "r²SCAN", "program": "dft", "energy_above_hull_meV_per_atom": 48}, "notes_on_the_results": {"notes": ["By their coarse meshes of k-points, the list's energies can be several meV off.", "Spins are opposed in all of the Cr–Cr pairs at 3.67 Å. The spins form alternating (101) layers, 3.2 Å apart.", "This is the lowest state found from five collinear starts. The list's distances and energies, per Cr, are from rougher runs with fewer k-points, on the structure relaxed from parallel spins. With the two compared states relaxed and with the full k-points, this state lies 58 meV per Cr below parallel spins. The list leaves out the state without moments, which lies at +305.", "By our own fit to the orders' energies, the couplings compete. So a non-collinear order, which this search leaves out, is likely to be lower.", "This order ends lower than in the list, after a relaxation that strains the crystal by up to 2.5% and shifts atoms by up to 0.06 Å."]}}